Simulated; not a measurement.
{"material": "amorphous Si₈₅Ti₁₅ oxide", "nominal_atomic_percent": {"O": 66.67, "Si": 28.33, "Ti": 5.0}, "how_its_cells_were_made": "The learned potential PET-MAD-S 1.6 cooled 6 melts of about 99 atoms (starting temperature 4100 to 4500 K) at 90 to 98 K/ps, with its pressure corrected to DFT's, to 45% of their starting temperature, and then to 300 K in a few ps. VASP, in r²SCAN+rVV10 without spin, then relaxed each glass's atoms and volume at 0 K. Springs kept the hot anions from pairing. So fast a quench leaves more disorder than a real glass has, and the composition may really crystallise or unmix.", "cell": "Number 2 of 6. One cell's values scatter about the glass's.", "atoms_in_the_cell": {"O": 66, "Si": 28, "Ti": 5}, "structure": {"method": "A learned potential's quench, last relaxed in r²SCAN+rVV10 by our DFT code.", "cubic_cell_side_angstrom": 11.405, "positions_angstrom": {"O": [[5.61, 9.23, 8.13], [5.0, 8.67, 11.27], [5.04, 2.1, 10.32], [6.57, 5.85, 2.18], [9.51, 4.3, 10.36], [3.8, 7.55, 1.88], [2.65, 6.27, 11.14], [7.96, 10.52, 8.08], [3.84, 4.74, 6.48], [1.73, 4.43, 4.68], [0.7, 4.48, 10.53], [8.72, 4.77, 1.33], [7.95, 2.52, 0.08], [0.87, 1.37, 7.29], [4.71, 1.66, 1.35], [4.2, 4.39, 1.88], [10.24, 8.07, 5.25], [7.82, 10.78, 3.98], [0.42, 1.34, 3.48], [1.59, 0.23, 1.5], [0.76, 7.97, 7.29], [3.16, 4.0, 9.85], [10.91, 5.69, 5.02], [7.84, 7.94, 7.83], [7.6, 0.65, 1.8], [9.38, 0.23, 11.2], [4.61, 5.68, 4.3], [3.67, 1.93, 8.21], [8.9, 6.37, 3.45], [10.39, 9.78, 7.19], [5.73, 7.86, 3.58], [0.58, 11.08, 10.53], [8.5, 6.21, 5.97], [2.99, 8.19, 9.23], [11.02, 3.16, 5.76], [2.52, 11.31, 3.91], [7.17, 9.55, 1.38], [2.19, 9.35, 0.31], [5.8, 11.15, 11.2], [3.01, 2.32, 5.59], [3.37, 8.97, 4.57], [2.94, 10.84, 6.46], [7.3, 9.15, 10.18], [1.64, 3.81, 7.23], [10.88, 3.73, 3.26], [6.25, 4.14, 5.68], [5.38, 6.47, 9.32], [7.71, 3.92, 3.59], [5.89, 6.54, 6.63], [7.57, 5.39, 8.28], [9.07, 0.39, 6.19], [9.35, 1.59, 3.99], [0.89, 9.68, 5.28], [7.07, 1.72, 5.07], [6.93, 4.81, 10.75], [2.74, 2.32, 2.76], [11.09, 2.1, 10.51], [3.23, 0.26, 10.92], [5.25, 2.8, 3.61], [10.77, 3.45, 8.35], [3.32, 7.33, 7.01], [5.4, 10.59, 2.85], [9.98, 1.94, 1.58], [5.47, 3.93, 8.64], [1.69, 6.0, 8.73], [10.12, 0.43, 8.71]], "Si": [[1.89, 10.95, 0.08], [10.89, 3.6, 9.96], [7.99, 5.25, 2.69], [6.33, 5.13, 9.29], [6.99, 10.72, 2.54], [4.29, 3.01, 9.24], [10.5, 2.15, 3.07], [9.62, 6.62, 4.88], [11.28, 8.86, 6.23], [2.42, 10.17, 5.06], [6.32, 9.62, 11.38], [4.23, 2.83, 2.36], [0.1, 4.25, 4.65], [2.06, 7.4, 8.04], [1.87, 0.97, 2.9], [4.68, 0.91, 11.32], [2.08, 5.18, 10.08], [6.58, 3.12, 4.46], [5.15, 5.32, 5.76], [2.61, 3.87, 5.93], [9.4, 10.99, 7.54], [8.31, 0.71, 4.81], [7.49, 6.52, 7.15], [0.3, 2.89, 7.19], [8.7, 1.29, 0.83], [7.18, 9.22, 8.57], [8.26, 4.1, 11.35], [10.65, 0.57, 10.23]], "Ti": [[2.66, 1.17, 6.94], [4.54, 8.94, 3.15], [4.6, 7.74, 8.25], [4.83, 6.03, 2.56], [3.31, 7.96, 0.05]]}}, "density": {"method": "The volume that VASP's r²SCAN+rVV10 gave after the learned potential's quench.", "known_error": "It was 4% from the measured density (root mean square) in 45 oxide glasses and dense films.", "g_per_cm3": 2.33}, "thermal_conductivity": {"method": "Calculated by the harmonic theory of Allen and Feldman, in r²SCAN+rVV10 without spin, by our plane-wave PAW DFT code. That relaxed the cell's atoms again at its volume, to 0.003 eV/Å, and found its force constants by perturbation theory, at 500 eV and Γ. They were interpolated to 4×4×4 wavevectors, with the long-ranged forces of the Born charges. A mode's diffusivity sums its couplings to the others by the heat flux, and we gave that sum's delta function a Gaussian's standard deviation of 1.5 meV, which is four spacings of the lower half of the modes. The modes have Bose–Einstein statistics, and the structure is frozen at every temperature. Anharmonicity, the long free paths of sound waves, any electrons' heat and a film's interfaces are left out.", "known_error": "It usually reads low, and it failed its check on films. For about 55 bulk oxide glasses at room temperature, it gave a median 0.8 of the measured value, and 0.65 to 1.1 for eight in ten. About a quarter of those were measured as diffusivities, which we multiplied by our own heat capacities. For 19 oxide and nitride films the median was 0.8 too, but that range was 0.5 to 1.6, and it predicted the changes between one laboratory's films no better than assuming none. In–Zn and In–Ga–Zn oxides read 0.45 to 0.75, and no oxide of Hf or Zr could be checked. Other temperatures are nearly unchecked, and the cold values can be much lower still, as Si₃N₄'s was at 100 K.", "at_300_k_w_per_m_k": 0.871, "along_x_y_and_z_at_300_k_w_per_m_k": [0.933, 0.852, 0.827], "by_temperature_w_per_m_k": {"100 K": 0.446, "150 K": 0.613, "200 K": 0.727, "250 K": 0.809, "300 K": 0.871, "400 K": 0.954, "500 K": 1.01, "600 K": 1.04}}, "dielectric_response": {"method": "Perturbation theory in r²SCAN+rVV10 by our DFT code, on a shifted 2×2×2 mesh, with the ions' part from the harmonic modes at Γ. One soft mode can dominate that part in a cell.", "known_error": "These weren't themselves checked against measurements. In 356 oxide cells both constants were a median 2% above those of a method in VASP, whose static constant erred by about 25% against measured oxides. That one was 1.6 to 1.8 times too high for five of nine films with much La or Zr, and only 0.4 to 0.6 of the four highest measured constants, those of Nb₂O₅, SrTa₂O₆, LaLuO₃ and a bismuth borate.", "electronic_dielectric_constant": 2.36, "static_dielectric_constant": 5.08, "mean_born_charges_e": {"O": -1.69, "Si": 3.34, "Ti": 3.58}}, "run_times": ["r²SCAN+rVV10 relaxation, perturbation theory with a field and Allen–Feldman sums in our DFT code (99 atoms): 525 s on 16 vCPUs (AMD EPYC)."]}